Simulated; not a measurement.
{"formula": "AuSn2P", "space_group": "R3m", "property": "Mössbauer parameters", "of": {"nucleus": "197Au"}, "method": {"name": "r²SCAN", "program": "dft", "known_error": "Those of linear gold(I) were 11 to 38% too small, and those of square-planar gold(III) up to 1.9 mm/s off, most of all where the measured one is near zero."}, "notes": ["Spin–orbit coupling is left out, which can move the gradients at and beside Au and Sn. In our tests it moved some heavy elements' by next to nothing, and Bi's in Bi₂Se₃ by over half.", "The line was fitted to shifts from −1.47 to +2.45 mm/s, so one outside that range may be further off."], "caution": "The crystal's structure or ground state is in some doubt; see the notes after the results.", "structure": {"cell": {"a": 3.794, "c": 21.604}, "sites": [["Au", "3a", 0, 0, 0], ["Sn", "3a", 0, 0, 0.2415], ["Sn", "3a", 0, 0, 0.4183], ["P", "3a", 0, 0, 0.8302]], "relaxed_in": "r²SCAN", "starting_structure": "a calculated one from the Alexandria database"}, "values": {"sites": {"Au": {"isomer_shift_mm_per_s": null, "quadrupole_splitting_mm_per_s": -1.02, "Vzz_1e21_V_per_m2": -9.58, "asymmetry": 0, "Vzz_axis": "along c"}}}, "ground_state": {"method": "r²SCAN", "program": "dft", "energy_above_hull_meV_per_atom": 122, "magnetic_order": "none"}, "notes_on_the_results": {"notes": ["The parameters are for atoms at rest. Velocities are for the γ ray of 77.3 keV. The splitting has the sign of eQVzz, for the ground level's tabulated quadrupole moment Q of +547 mb (Stone, IAEA, INDC(NDS)-0833, 2021).", "At Au the isomer shift comes out as +4.57 mm/s.", "By Löwdin's projections in the DFT code, Au's d orbitals hold 9.67 electrons, and dxy + dx²−y² − (dxz + dyz)/2 − dz² is +0.05, with z along the axis of Vzz. These counts move charge from anions to cations, so they compare only between sites with like neighbours, and to about 0.03 electron. A positive imbalance makes Vzz more positive, but uneven p orbitals, which aren't counted, often outweigh it.", "The isomer shift is against a source in Pt, from the density at the nucleus by a straight line that is fitted to the measured shifts of 12 sites. It misses those by nearly a fifth of their range, so the shift isn't given as a value.", "The remaining notes are on the crystal's structure and ground state.", "Another structure of this formula, one from Alexandria in space group R-3m, lies 85 meV per atom below the crystal."]}, "run_times": {"this_property": ["r²SCAN single point with electric field gradients (4 atoms, 13,500 k-points): 6.9 min on 4 vCPUs (Intel Xeon).", "r²SCAN single point with electric field gradients on a coarser k-mesh as a check (4 atoms, 5,324 k-points): 2.5 min on 4 vCPUs (Intel Xeon).", "r²SCAN single point (4 atoms, 2,916 k-points): 51 s on 4 vCPUs (Intel Xeon).", "Together these used 41 vCPU-minutes."]}}